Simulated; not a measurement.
{"formula": "Sc4Rh7Sb6", "space_group": "Im-3m", "property": "relaxed structure and formation energy", "method": {"name": "r²SCAN", "program": "dft", "known_error": "On compounds other than oxides and halides in our tests, it missed measured formation enthalpies by 0.06 eV per atom and volumes by 1.6% on average. Its competing phases and elements may have used any of our builds. Put on one zero, their energies agreed within 0.13 meV per atom in nine of ten, but about one magnetic run in fifty ended in another state."}, "notes": ["A learned potential took the relaxation's first steps, and DFT finished it. No distortion of lower symmetry was looked for, except any that an order of spins or orbitals brings, so the crystal may be unstable against one.", "The values with spin–orbit coupling rest on a further run, with no atom moved. All the others leave it out.", "The hull is built from a list of measured and predicted phases of these elements, in the same method. Most of those were relaxed by a learned potential and then loosely by DFT, which in a few left the potential's cell as it was.", "In our tests the cohesive energies of 22 transition metals missed by 0.4 eV per atom on average, and a compound carries its elements' errors in proportion.", "The states at the Fermi level are averaged over about 0.1 eV.", "A label such as Rh1 counts that element's sites, in the structure's order.", "The formation energy is relative to hcp Sc (ferromagnetic in r²SCAN, unlike the real metal; the moments lower that metal by about 40 meV per Sc atom), fcc Rh and rhombohedral Sb.", "Our list of phases has no other structure of this formula, so none was compared."], "values": {"formation_energy_eV_per_atom": -0.862, "energy_above_hull_meV_per_atom": 26, "cohesive_energy_eV_per_atom": 4.95, "band_gap_eV": 0.0, "states_at_fermi_level_per_eV_per_atom": 0.51, "unenhanced_sommerfeld_coefficient_mJ_per_K2_per_mol_of_atoms": 1.19, "density_g_per_cm3": 8.68, "volume_Å3_per_atom": 18.35, "magnetic_order": "none", "formation_energy_with_spin_orbit_eV_per_atom": -0.857, "band_gap_with_spin_orbit_eV": 0.0, "states_at_fermi_level_with_spin_orbit_per_eV_per_atom": 0.51, "dimensions_of_bonding": 3, "is_polar": false, "nearest_neighbours_Å": {"Rh–Sb": 2.66, "Sc–Rh": 3.02}, "neighbours": {"Sc": "6 Rh at 3.02 Å and 6 Sb at 3.07 Å [distorted cuboctahedron]", "Rh1": "6 Sb at 2.68 Å [octahedron]", "Rh2": "4 Sb at 2.66 Å, 4 Rh at 3.02 Å and 4 Sc at 3.02 Å [cuboctahedron]", "Sb": "5 Rh (4 at 2.66 and 1 at 2.68 Å), 4 Sc at 3.07 Å and 1 Sb at 3.18 Å"}, "lowest_mixture_of_other_formulas": [{"formula": "ScRhSb", "space_group": "F-43m", "share_of_atoms": 0.618, "formation_energy_eV_per_atom": -1.05, "structure_is_from": "OQMD"}, {"formula": "RhSb", "space_group": "Pnma", "share_of_atoms": 0.265, "formation_energy_eV_per_atom": -0.524, "structure_is_from": "the Materials Project"}, {"formula": "Sc2Rh5Sb", "space_group": "Pbam", "share_of_atoms": 0.118, "formation_energy_eV_per_atom": -0.864, "structure_is_from": "Alexandria"}], "energy_above_that_mixture_meV_per_atom": 26}, "structure": {"cell": {"a": 8.544}, "sites": [["Sc", "8c", 0.25, 0.25, 0.25], ["Rh", "2a", 0, 0, 0], ["Rh", "12d", 0.25, 0, 0.5], ["Sb", "12e", 0.314, 0, 0]], "relaxed_in": "r²SCAN", "before_relaxation": {"source": "a guess, made by putting other elements into a known structure and scaling its cell", "space_group": "Im-3m", "cell": {"a": 8.53}, "sites": [["Sc", "8c", 0.25, 0.25, 0.25], ["Rh", "2a", 0, 0, 0], ["Rh", "12d", 0.25, 0, 0.5], ["Sb", "12e", 0.3174, 0, 0]]}}, "notes_on_the_results": {"notes": ["No lower state came from starting with parallel or opposed spins."]}, "run_times": {"relaxation_and_ground_state": ["The learned potential PET-MAD, first guess at the structure, which DFT may not use (17 atoms): 15 s on 4 vCPUs (AMD EPYC).", "r²SCAN single point, 9 runs (17 atoms): from 11 s (5×5×5 k-mesh, light settings) to 35 s (5×5×5 k-mesh, spin-polarised, light settings) on 4 vCPUs (Intel Xeon), summing to 3.1 min.", "r²SCAN single point, 3 runs (spin-polarised, light settings): from 11 s (17 atoms, 5×5×5 k-mesh) to 29 s (34 atoms, 54 k-points) on 16 vCPUs, summing to 64 s.", "r²SCAN relaxation (17 atoms, 5×5×5 k-mesh, 4 steps): 10 s on 16 vCPUs (Intel Xeon).", "r²SCAN single point with band energies (17 atoms, 6×6×6 k-mesh, bands at 47 k-points): 18 s on 16 vCPUs (Intel Xeon).", "r²SCAN single point with density of states (17 atoms, 4×4×4 k-mesh, 8×8×8 k-mesh for the density of states): 22 s on 4 vCPUs (Intel Xeon).", "r²SCAN+SOC single point with density of states (17 atoms, 4×4×4 k-mesh, 8×8×8 k-mesh for the density of states): 32 s on 16 vCPUs (Intel Xeon).", "Together these used 48 vCPU-minutes."]}}